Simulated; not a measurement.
{"formula": "Gd2Ni2O5", "space_group": "P4/mmm", "property": "infrared spectrum", "method": {"name": "r²SCAN+U (U = 2.4 eV on Ni), from the harmonic vibrations at Γ and the Born charges, with those charges from Berry phases, and with the electronic permittivity in HSE06", "program": "dft", "known_error": "In our tests of r²SCAN on 200 measured infrared and Raman lines of 41 crystals, half of the frequencies were within 1.6% and nine in ten within 7%, soft ones worst, but no intensity was compared with a measurement; none of those tests was on a magnet."}, "notes": ["In our tests HSE06's electronic permittivity was 5% below the measured one in MnO, and 7 to 25% below PBEsol+U's in four oxides.", "By symmetry, the optical modes are 2A1g + B1g + 3Eg, seen in Raman spectra alone; 4A2u + 5Eu, seen in infrared spectra alone; and B2u, seen in neither.", "Only a few kinds of bond are examined in naming a mode's motion, so it may also stretch others.", "The magnetic order has less symmetry than the atoms, and the modes are averaged over its domains, so any splitting that it causes is left out.", "The lines are at their harmonic, transverse frequencies, and a negative one is imaginary. Stability away from Γ wasn't calculated. Intensities are areas, averaged over directions and for a mole of the formula as it's written. A relative one has the largest as 100, and is null where symmetry forbids the line. Brackets give the direction of the field that is absorbed. Only the main shares of the kinetic energy are given.", "The remaining notes are on the crystal's structure and ground state.", "In our tests on oxides, the gap in r²SCAN with a U missed measured ones by 0.5 eV on average, and was about as often too wide as too narrow.", "r²SCAN+U can choose the wrong magnetic order, or give one to a crystal that really has none."], "caution": "Some of these results are doubtful; see the notes after them.", "values": {"infrared_active_lines": 9, "strongest_line_cm-1": null, "as_calculated_for_the_unstable_structure": {"strongest_line_cm-1": 288, "its_intensity_km_per_mol": 1467, "total_intensity_km_per_mol": 6758, "highest_polar_longitudinal_frequency_cm-1": 736, "lines": [{"frequency_cm-1": -156, "symmetry": "Eu (⊥ c)", "relative_intensity": 93, "raman_active": false, "kinetic_energy": "O 64%, Gd 32%"}, {"frequency_cm-1": -41, "symmetry": "A2u (∥ c)", "relative_intensity": 56, "raman_active": false, "kinetic_energy": "Gd 48%, O 38%"}, {"frequency_cm-1": 62, "symmetry": "Eu (⊥ c)", "relative_intensity": 0, "raman_active": false, "kinetic_energy": "Gd 65%, O 35%"}, {"frequency_cm-1": 91, "symmetry": "B2u", "relative_intensity": null, "raman_active": false, "kinetic_energy": "O 100%"}, {"frequency_cm-1": 148, "symmetry": "Eg", "relative_intensity": null, "raman_active": true, "kinetic_energy": "Ni 67%, O 33%"}, {"frequency_cm-1": 154, "symmetry": "Eu (⊥ c)", "relative_intensity": 45, "raman_active": false, "kinetic_energy": "Gd 39%, O 36%, Ni 25%"}, {"frequency_cm-1": 175, "symmetry": "A2u (∥ c)", "relative_intensity": 0, "raman_active": false, "kinetic_energy": "Gd 58%, Ni 35%"}, {"frequency_cm-1": 261, "symmetry": "A1g", "relative_intensity": null, "raman_active": true, "kinetic_energy": "Ni 96%"}, {"frequency_cm-1": 276, "symmetry": "A2u (∥ c)", "relative_intensity": 44, "raman_active": false, "kinetic_energy": "O 48%, Gd 32%, Ni 20%"}, {"frequency_cm-1": 288, "symmetry": "Eu (⊥ c)", "relative_intensity": 100, "raman_active": false, "kinetic_energy": "O 63%, Ni 34%"}, {"frequency_cm-1": 301, "symmetry": "B1g", "relative_intensity": null, "raman_active": true, "kinetic_energy": "O 100%"}, {"frequency_cm-1": 328, "symmetry": "Eg", "relative_intensity": null, "raman_active": true, "kinetic_energy": "O 82%, Ni 18%"}, {"frequency_cm-1": 411, "symmetry": "A1g", "relative_intensity": null, "raman_active": true, "kinetic_energy": "O 96%"}, {"frequency_cm-1": 645, "symmetry": "Eg", "relative_intensity": null, "raman_active": true, "kinetic_energy": "O 86%", "motion": "stretches Ni–O"}, {"frequency_cm-1": 649, "symmetry": "Eu (⊥ c)", "relative_intensity": 99, "raman_active": false, "kinetic_energy": "O 86%", "motion": "stretches Ni–O"}, {"frequency_cm-1": 710, "symmetry": "A2u (∥ c)", "relative_intensity": 23, "raman_active": false, "kinetic_energy": "O 92%", "motion": "stretches Ni–O"}]}}, "structure": {"cell": {"a": 3.879, "c": 6.903}, "sites": [["Gd", "1a", 0, 0, 0], ["Gd", "1b", 0, 0, 0.5], ["Ni", "2h", 0.5, 0.5, 0.2757], ["O", "1c", 0.5, 0.5, 0], ["O", "4i", 0, 0.5, 0.2858]], "relaxed_in": "r²SCAN+U (U = 2.4 eV on Ni)", "starting_structure": "a calculated one from the Open Quantum Materials Database"}, "ground_state": {"method": "r²SCAN+U", "program": "dft", "energy_above_hull_meV_per_atom": 276, "magnetic_order": "antiferromagnetic"}, "notes_on_the_results": {"notes": ["The second strongest line, at 649 cm⁻¹, is 99% as strong as the strongest, so a small error could make them change places. No line or strength counts as a value, since the structure is unstable.", "The Born charges, as means over directions and each element's atoms, are 4.40 for Gd, 1.81 for Ni and −2.48 for O. A line's dipole needn't follow from the mean Born charges, since their principal values run from 1.15 to 2.14 for Ni.", "An imaginary frequency means that in r²SCAN+U the crystal would distort along that vibration. Moving the atoms along the vibration at 156i cm⁻¹ would lower the space group to Amm2 or Pmm2, or further, depending on how its components are combined."]}, "run_times": {"this_property": ["r²SCAN+U finite-difference Γ-point phonons with their ground state (18 atoms, 72 k-points, spin-polarised): 14 min on 16 vCPUs (AMD EPYC).", "r²SCAN+U single point with Berry-phase polarisation, 13 runs (18 atoms, 180 k-points, spin-polarised): 87 s to 4.0 min each on 16 vCPUs (AMD EPYC), summing to 35 min.", "HSE06 single point (18 atoms, 36 k-points, spin-polarised): 54 s on 16 vCPUs (AMD EPYC).", "HSE06 DFPT permittivity and Born charges with their ground state (18 atoms, 36 k-points, spin-polarised): 20 min on 32 vCPUs (AMD EPYC).", "Together these used 24 vCPU-hours."]}}